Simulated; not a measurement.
{"formula": "GaNbO4", "space_group": "C2/m", "property": "pair of antisites", "of": {"defect": "Ga and Nb on each other's sites", "charge": 0}, "method": {"name": "r²SCAN supercell, relaxed in a fixed cell", "program": "dft", "known_error": "It wasn't checked against measurement; in our tests larger cells changed it by up to 0.52 eV, and may change it by more where the two atoms aren't neighbours or leave their sites."}, "notes": ["Two nearby atoms of unlike elements, from among Ga and Nb, were exchanged in a supercell of 96 atoms that repeats every 10.1 Å, and all atoms were relaxed in the fixed cell.", "Only the neutral defect was calculated, though in a crystal with a gap a charged one may cost less.", "The remaining notes are on the crystal's structure and ground state.", "In a wide-gap oxide of Ti, V, Nb, Ta, Mo or W, the gap in r²SCAN is typically 0 to 15% below the measured edge of absorption, by our tests."], "values": {"energy_to_exchange_two_nearby_atoms_eV": 0.83}, "structure": {"cell": {"a": 12.491, "b": 3.795, "c": 6.622, "beta": 107.9}, "sites": [["Ga", "4i", 0.1976, 0, 0.316], ["Nb", "4i", 0.1035, 0, 0.7323], ["O", "4i", 0.0543, 0, 0.3649], ["O", "4i", 0.1379, 0, 0.0162], ["O", "4i", 0.259, 0, 0.6454], ["O", "4i", 0.3621, 0, 0.2979]], "relaxed_in": "r²SCAN", "starting_structure": "a measured one from the Crystallography Open Database"}, "ground_state": {"method": "r²SCAN", "program": "dft", "energy_above_hull_meV_per_atom": 0, "magnetic_order": "none"}, "notes_on_the_results": {"notes": ["The cheapest pair is Ga–Nb (3.68 Å), whose exchange takes 0.83 eV.", "The mean distance to the atoms that were nearest to each site goes from 1.99 to 2.01 Å with Nb on Ga's site (6 O, which end at 1.77 to 2.31 Å) and from 1.90 to 1.94 Å with Ga on Nb's site (4 O).", "The crystal's gap in r²SCAN is 4.05 eV, and the swap leaves 2.0 empty states in it, about 3.6 eV above the valence band. Its filled levels lie up to about 0.2 eV above the valence band.", "A learned potential (PET-OMat) gave DFT its first guesses, and found no other low minimum by pushing the atoms around this pair, leaving aside any in which it goes back. DFT also relaxed that pair again after a random shake of the nearby atoms, which breaks any symmetry. That gave no clearly cheaper swap. Other minima may still be lower. Also relaxed: another Ga–Nb (3.68 Å), 0.83 eV higher; Ga–Nb (3.22 Å), 1.05 eV higher; Ga–Nb (3.31 Å), 1.13 eV higher.", "The remaining notes are on the crystal's structure and ground state.", "The crystal's relaxation began in space group C2 with 12 atoms in the primitive cell, and ended within 0.03 Å of the higher symmetry of space group C2/m."]}, "run_times": {"this_property": ["The learned potential PET-OMat, relaxations of a supercell with an antisite pair, 2 runs (96 atoms): 83 s (1 defect position) and 87 s (3 defect positions) on 16 vCPUs.", "r²SCAN relaxation in a fixed cell, 6 runs (96 atoms, 9 k-points): from 3.4 min to 9.0 min (both of those: 7 steps) on 16 vCPUs, summing to 40 min.", "r²SCAN relaxation in a fixed cell, 2 runs (96 atoms, 9 k-points, 5 steps): 22 min each on 4 vCPUs (Intel Xeon).", "r²SCAN single point, 11 runs (96 atoms): from 1.7 min (18 k-points) to 4.2 min (9 k-points, spin-polarised) on 16 vCPUs, summing to 28 min.", "r²SCAN single point, 5 runs: from 7 s (12 atoms, 144 k-points) to 38 min (96 atoms, 9 k-points, spin-polarised) on 4 vCPUs, summing to 75 min.", "Together these used 27 vCPU-hours.", "Its runs, timed or not, include those on the perfect crystal."]}}